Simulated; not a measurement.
{"formula": "Ba2Zn3As2O2", "space_group": "I4/mmm", "property": "phonon spectrum", "method": {"name": "harmonic phonons by finite displacements in r²SCAN", "program": "Our DFT code for the forces and phonopy 4.13 for the interpolation, with our own scripts for the force constants and sums", "known_error": "In our tests of r²SCAN, 11 of 136 crystals with a measured structure had an imaginary mode, and in 7 crystals whose lowest mode was at 20i to 73i cm⁻¹, VASP's lay within 9 cm⁻¹ of it."}, "notes": ["The force constants are from frozen waves at 4 distinct wavevectors, on a superlattice that is at least 8 Å across.", "The LO–TO splitting is from Born charges and ε∞ found by perturbation theory in our DFT code with r²SCAN.", "The optical frequencies at Γ are without the shift of the longitudinal modes.", "The zone's boundary is listed only where a wave doubles the cell.", "The dispersion's lines are in the reciprocal axes of the conventional cell, and run from Γ up to the wave that doubles the primitive cell. A point with * is interpolated, which is least sure for the lowest branches, and can make a real mode imaginary. At ζ = 0 the longitudinal modes have their shift for that direction. On a superlattice under 10 Å across, a low mode with * can be off by half or more, as one was in our test of HfVGe.", "A negative frequency is an imaginary one.", "Wavevectors q are in the reciprocal axes of the conventional cell.", "The remaining notes are on the crystal's structure and ground state.", "The gap of an oxide of Zn, Cd, In or tetravalent Sn in r²SCAN is often half the real one."], "caution": "Some of these results are doubtful; see the notes after them.", "structure": {"cell": {"a": 4.168, "c": 19.912}, "sites": [["Ba", "4e", 0, 0, 0.4113], ["Zn", "2a", 0, 0, 0], ["Zn", "4d", 0, 0.5, 0.25], ["As", "4e", 0, 0, 0.1752], ["O", "4c", 0, 0.5, 0]], "relaxed_in": "r²SCAN", "starting_structure": "a calculated one from the Materials Project"}, "values": {"has_imaginary_modes": true, "most_imaginary_frequency_cm-1": -259, "most_imaginary_at": "q = (1/2, 1/2, 0)", "highest_frequency_cm-1": 494, "optical_frequencies_at_gamma_cm-1": [59, 69, 69, 74, 74, 97, 97, 118, 130, 146, 146, 148, 158, 158, 182, 182, 183, 190, 215, 241, 241, 332, 405, 405], "highest_longitudinal_frequency_at_gamma_cm-1": 409, "frequencies_at_zone_boundary_cm-1": {"q = (1/2, 1/2, 0)": [-259, 85, 87, 89, 97, 101, 108, 108, 108, 110, 117, 118, 124, 127, 180, 180, 182, 182, 202, 206, 208, 220, 220, 230, 231, 417, 494], "q = (0, 0, 1)": [39, 39, 44, 44, 54, 61, 87, 87, 93, 93, 113, 129, 147, 147, 158, 158, 158, 182, 182, 184, 189, 235, 241, 241, 405, 405, 410], "q = (1/2, 0, 1/2)": [54, 74, 78, 78, 85, 86, 89, 95, 110, 123, 124, 134, 140, 146, 170, 170, 186, 187, 195, 196, 205, 240, 267, 309, 367, 377, 412]}, "dispersion_cm-1": {"(ζ, 0, 0)": {"ζ = 0": [0, 0, 0, 59, 69, 69, 74, 74, 97, 97, 118, 130, 146, 146, 148, 158, 178, 182, 182, 183, 190, 215, 241, 313, 332, 405, 409], "ζ = 1/2*": [53, 76, 78, 78, 83, 86, 89, 95, 110, 123, 124, 134, 140, 146, 170, 170, 186, 187, 195, 196, 205, 240, 267, 309, 367, 377, 412], "ζ = 1": [39, 39, 44, 44, 54, 61, 87, 87, 93, 93, 113, 129, 147, 147, 158, 158, 158, 182, 182, 184, 189, 235, 241, 241, 405, 405, 410]}, "(ζ, ζ, 0)": {"ζ = 0": [0, 0, 0, 59, 69, 69, 74, 74, 97, 97, 118, 130, 146, 146, 148, 158, 178, 182, 182, 183, 190, 215, 241, 313, 332, 405, 409], "ζ = 1/4*": [35, 52, 68, 90, 93, 94, 99, 104, 108, 108, 115, 125, 127, 162, 175, 175, 180, 183, 187, 199, 205, 215, 219, 272, 299, 382, 470], "ζ = 1/2": [-259, 85, 87, 89, 97, 101, 108, 108, 108, 110, 117, 118, 124, 127, 180, 180, 182, 182, 202, 206, 208, 220, 220, 230, 231, 417, 494]}, "(0, 0, ζ)": {"ζ = 0": [0, 0, 0, 69, 69, 74, 74, 79, 97, 97, 124, 130, 146, 146, 148, 158, 158, 182, 182, 183, 190, 235, 241, 241, 405, 405, 409], "ζ = 1/2*": [22, 22, 30, 58, 58, 74, 82, 82, 96, 96, 118, 130, 146, 146, 153, 158, 158, 182, 182, 183, 190, 235, 241, 241, 405, 405, 409], "ζ = 1": [39, 39, 44, 44, 54, 61, 87, 87, 93, 93, 113, 129, 147, 147, 158, 158, 158, 182, 182, 184, 189, 235, 241, 241, 405, 405, 410]}}, "density_of_states": {"bin_width_cm-1": 25, "percent_of_modes": [0, 3, 6, 17, 17, 6, 7, 16, 8, 4, 3, 2, 1, 1, 2, 2, 2, 1, 1, 1], "percent_imaginary": 0.9}, "mean_frequency_cm-1": null, "zero_point_energy_meV_per_atom": null, "vibrational_entropy_J_per_K_mol_atoms": null, "isochoric_heat_capacity_J_per_K_mol_atoms": null}, "ground_state": {"method": "r²SCAN", "program": "our DFT code", "energy_above_hull_meV_per_atom": 6, "magnetic_order": "none"}, "notes_on_the_results": {"notes": ["There are imaginary modes at 1 of the 4 wavevectors that were calculated. The lowest calculated mode is 259i cm⁻¹ at q = (1/2, 1/2, 0). It has 100% of its kinetic energy on O, and moves the atoms mostly perpendicular to c. O moves furthest. So the crystal would distort at 0 K.", "The sums over the modes don't count as values, since they need every mode to be real. With every imaginary mode, which is 0.9% of all, taken as a real one of the same size, the sums over the zone give a mean frequency of 170 cm⁻¹, a zero-point energy of 31.6 meV per atom, and at 298 K an entropy of 34.6 and a heat capacity of 23.3 J/(K·mol of atoms)."]}, "run_times": {"this_property": ["Our DFT code, r²SCAN single point (9 atoms, 512 k-points): 22 s on 4 vCPUs (AMD EPYC).", "Our DFT code, r²SCAN single point, 29 runs: from 20 s (9 atoms, 512 k-points) to 1.8 min (18 atoms, 256 k-points) on 16 vCPUs, summing to 24 min.", "Our DFT code, r²SCAN DFPT permittivity and Born charges with their ground state (9 atoms, 243 k-points, 1,125-point k-mesh for the density and further k-points of its own for the field's response): 58 s on 16 vCPUs (AMD EPYC).", "phonopy, phonon spectrum and thermal properties from given force constants (9 atoms): 3 s on 4 vCPUs (AMD EPYC).", "phonopy, phonon density of states from given force constants (9 atoms): 2 s on 4 vCPUs (AMD EPYC).", "phonopy, phonon dispersion from given force constants (9 atoms): 2 s on 4 vCPUs (AMD EPYC).", "Together these used 6.7 vCPU-hours."]}}